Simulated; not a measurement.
{"formula": "Ba2NbF8", "space_group": "Cm", "property": "surface energy and band edges", "of": {"face": "(1 1 -1)", "terminations": ["F, with Ba at 0.24 Å and F at 0.67 Å beneath it as cut", "F, with F at 0.44 Å and NbF at 0.85 Å beneath it as cut"]}, "method": {"name": "r²SCAN on a slab", "program": "dft"}, "notes": ["The cut breaks 14.2 Ba–F (2.61 to 2.75 Å) and 2.4 Nb–F (2.14 Å) bonds per nm², for the two new faces together.", "The slab's two sides differ, so its energy and stress are their means, and any pair of numbers is in the order of the terminations.", "The slab is bare and stoichiometric. A learned potential (PET-OMat) chose its cut.", "The remaining notes are on the crystal's structure and ground state.", "r²SCAN can choose the wrong magnetic order, or give one to a crystal that really has none."], "caution": "Some of these results are doubtful; see the notes after them.", "structure": {"cell": {"a": 6.383, "b": 15.498, "c": 4.175, "beta": 124.74}, "sites": [["Ba", "4b", 0, 0.165, 0], ["Nb", "2a", 0.4882, 0, 0.0514], ["F", "2a", 0.1749, 0, 0.0623], ["F", "2a", 0.6073, 0, 0.6645], ["F", "4b", 0.2689, 0.4139, 0.3122], ["F", "4b", 0.2888, 0.1034, 0.7391], ["F", "4b", 0.5002, 0.2312, 0.4941]], "relaxed_in": "r²SCAN", "starting_structure": "a calculated one from the Alexandria database", "slab": {"atoms": 66, "thickness_A": 24.1, "surface_cell": {"a": 5.27, "b": 8.38, "gamma": 106.8}}}, "values": {"mean_surface_energy_J_per_m2": null, "ionisation_energy_eV": null, "electron_affinity_eV": null}, "ground_state": {"method": "r²SCAN", "program": "dft", "energy_above_hull_meV_per_atom": 55, "magnetic_order": "antiferromagnetic"}, "notes_on_the_results": {"notes": ["Those differ slightly, which adds to the error of any difference between the runs, and can by itself fail a check.", "As cut, the slab has an electric field inside, from a polar cut or from charge that passes between its sides, and it wasn't relaxed. Another termination of this face needn't have one. Such a field tilts a slab's levels, and makes its energy depend on its thickness. So its figures are unreliable, and none is given as a value.", "The remaining notes are on the crystal's structure and ground state.", "Without a U, the gap in r²SCAN of a compound with moments on an open d shell can be several times too narrow."], "on_the_method": {"known_error": "None applies, since it gives no value."}}, "run_times": {"this_property": ["The learned potential PET-OMat, first guess at the structure, which DFT may not use (22 atoms): 10 s on 4 vCPUs (AMD EPYC).", "The learned potential PET-OMat, screening and relaxations of candidate slabs, 4 runs: from 2.1 min (at most 96 atoms, 1 face) to 8.9 min (at most 96 atoms, 11 faces) on 16 vCPUs (AMD EPYC), summing to 19 min.", "r²SCAN single point, 24 runs (spin-polarised): from 39 s (22 atoms, 108 k-points) to 12 min (66 atoms, 66 k-points, cell with vacuum) on 16 vCPUs (AMD EPYC), summing to 2.0 h.", "r²SCAN single point, 2 runs (110 atoms, 35 k-points, spin-polarised, cell with vacuum): 10 min each on 32 vCPUs (AMD EPYC).", "r²SCAN relaxation in a fixed cell, 12 runs (spin-polarised, cell with vacuum): from 2.5 min (44 atoms, 28 k-points, 2 steps) to 15 min (110 atoms, 20 k-points, 7 steps) on 16 vCPUs (AMD EPYC), summing to 73 min.", "r²SCAN single point with band energies, 4 runs (spin-polarised): from 15 s (22 atoms, 24 k-points, bands at 1 k-point) to 12 min (66 atoms, 77 k-points, bands at 29 k-points, cell with vacuum) on 16 vCPUs (AMD EPYC), summing to 25 min.", "r²SCAN single point with band energies (110 atoms, 35 k-points, bands at 17 k-points, spin-polarised, cell with vacuum): 13 min on 32 vCPUs (AMD EPYC).", "HSE06 single point with band energies (22 atoms, 24 k-points, bands at 4 k-points, spin-polarised): 76 s on 16 vCPUs (AMD EPYC).", "HSE06 single point, 4 runs (spin-polarised, cell with vacuum): from 5.3 min (44 atoms, 8 k-points) to 14 min (66 atoms, 6 k-points) on 16 vCPUs (AMD EPYC), summing to 31 min.", "r²SCAN single point, with its SCF unconverged (66 atoms, 24 k-points, spin-polarised, cell with vacuum): 40 min on 16 vCPUs (AMD EPYC).", "r²SCAN single point, 2 runs (66 atoms, spin-polarised, cell with vacuum): 55 min (77 k-points) and 2.4 h (24 k-points) on 32 vCPUs (AMD EPYC).", "Together these used 208 vCPU-hours.", "These runs were for 5 cuts of its faces together."]}}